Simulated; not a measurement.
{"title": "H₂O breaking the Si–Si chain bond of (*Si)(*SiF)SiF₂, on Si(110), with one F on each top Si atom (after 1 F₂)", "sort": "cleavage of a chain bond", "process": "chemical etching, by neutral molecules or atoms in a vacuum, with no ions, light or solvent", "equation": "(*Si)(*SiF)SiF₂ + H₂O(g) → (*Si)SiF₂(OH) + *SiHF", "notation": "A star marks an atom that is bound to the rest of the solid, a dot a dangling bond, and (g) one molecule or atom in the gas.", "surface": "Si(110), with one F on each top Si atom. It was made from the H-ended face, with F in place of each H. The surface had already been through (*Si)(*SiF)₂SiF + F₂(g) → (*Si)(*SiF)SiF₂ + *SiF₂. Each earlier step gave the lowest such product that a search found, whatever its barrier.", "molecules": ["H₂O, water"], "series": [{"series": "A molecule breaks one of a surface atom's bonds (the proton's relay: none; the surface: Si(110), with one F on each top Si atom; the site: 1; the bond: to *SiF (a chain bond); the atom's end groups: F₂; the atom's bonds to the solid: 2; the earlier steps: 1 × F₂)", "what_changes": "the etchant", "here": "H₂O"}, {"series": "A molecule breaks one of a surface atom's bonds (the etchant: H₂O; the proton's relay: none; the atom's end groups: F₂; the atom's bonds to the solid: 2; the earlier steps: 1 × F₂; the kind of bond: one to the solid)", "what_changes": "the surface and its site", "here": "Si(110), with one F on each top Si atom; site 1; (*Si)(*SiF)SiF₂; bond to *SiF (a chain bond)"}, {"series": "A molecule breaks one of a surface atom's bonds (the etchant: H₂O; the proton's relay: none; the surface: Si(110), with one F on each top Si atom; the site: 1; the atom's end groups at first: F; the kind of bond: one to the solid; the earlier steps' gas: F₂)", "what_changes": "the number of earlier steps on that atom", "here": "1, (*Si)(*SiF)SiF₂, bond to *SiF (a chain bond)"}], "method": {"slab": "The slab was cut from the bulk crystal, with 5 atomic layers and an H-capped back. The lowest layer and its H are held. For this record DFT relaxed all but the 24 held atoms of the slab's 86 (Si₆₀H₁₂F₁₄), in a periodic cell of 11.53 by 10.87 Å at 90° (1.25 nm²) that is 25 Å high. The cell's sides and the held atoms' places were set beforehand, with our DFT code, another plane-wave PAW code.", "dft": "Plane-wave PAW DFT in VASP 6.6.1, with a cutoff of 500 eV, a 2×2 mesh of k-points shifted from Γ by 0.5 and 0.5 of a step, Gaussian smearing of 0.01 eV and a dipole correction. Each gas is one molecule in a box, at the same cutoff. The PAW datasets are VASP's F_GW_new, H_GW, O_GW_new and Si, whose projectors are applied in real space on slabs. Structures were converged on r²SCAN+rVV10's own forces, to 0.03 eV/Å unless a doubt says otherwise, by our optimiser, in which a learned potential only chooses the next point. Each energy is then a single point from a fresh start, with its total moment held at a whole number. Where a closed shell on a slab had orbitals that polarise easily, or a narrow gap, a start with opposed moments was tried too, and a triplet if that won, if the gap was narrow or, in r²SCAN+rVV10, if one atom had filled and empty levels close together. A molecule with a small gap was tried at other total moments. Other methods began from r²SCAN+rVV10's moments, and on a slab kept an open shell's total. The lowest state is given, and that search can miss a lower one. The values in HSE06-D3(BJ), rev-vdW-DF2 and RPBE are such single points on r²SCAN+rVV10's structures, and not those methods' own minima or saddles. RPBE has no dispersion term, so can put a state that dispersion binds, as it does a large adsorbed molecule, far too high. Short launches in RPBE start each run, seed its spins, and print the charges of r²SCAN+rVV10's orbitals, which they then hold still. Their energies and forces, of which VASP can warn, aren't used. HSE06's exact exchange is on VASP's coarser grid (PRECFOCK = Fast), which by an estimate puts about 1% of such cases off by 0.02 to 0.05 eV, or over 10% of a small value.", "search": "Paths were searched with the potential PET-MAD (PET-MAD-S 1.6, learned from r²SCAN without spin), with D3(BJ) added. From 1 choice of reacting atoms it relaxed 114 poses with the bonds half made, tried to climb from 8 of them to saddles, and drove the bonds from 26 other starts, and found 26 paths, repeats included. 4 of the lowest paths were then tried in DFT. The record gives one that runs downhill from the gas if there is one, and otherwise the lowest, preferring those without side reactions. Each saddle has a negative curvature in DFT, and was followed down on both sides. A lower path, or another reaction altogether, may exist. Any barrier between the gas and the path's start wasn't searched for in DFT. Beside those counts, a second search from 26 new starts, with another learned potential, offered DFT one further path. The lowest product was also sought by a second search, from new starts.", "clusters": "A value “on a cluster” is the slab's in HSE06-D3(BJ), plus the named method's less HSE06-D3(BJ)'s on H11F3OSi5, which is cut from each structure around the reacting atoms, with H on its 9 cut bonds. A gas is its own cluster. Those runs are PySCF's, all-electron and scalar-relativistic (X2C), with density fitting and no counterpoise correction. The functionals are in x2c-TZVPPall with added diffuse functions, and the VV10 and rVV10 terms are evaluated on densities that were converged without them. CCSD(T) is on restricted Hartree–Fock orbitals in x2c-TZVPPall, with a frozen core, and without the empty natural orbitals that MP2 and HSE06 hardly fill. MP2 adds those orbitals and the step to x2c-QZVPPall with diffuse functions, without extrapolating. Whatever the cluster leaves out, such as most of a molecule's binding by dispersion, stays the hybrid's. As a test of the cut, the change from r²SCAN+rVV10 to HSE06-D3(BJ) in the barrier differs by 0.06 eV between cluster and slab, or 4% of that value. In six steps of deposition, ωB97M-V's values on a cluster lay a mean 0.07 eV (6%) from its values on the whole slab in our DFT code, mostly binding more, and 0.19 eV (25%) for one adsorption.", "zero_point_terms": "They are harmonic, from the vibrations of 11 atoms at and around the reacting bonds, with all the others held. DFT's are from central differences of 0.03 Å, which soften the turning of an X–H, so that a free H₂'s or HF's reads up to about 200i cm⁻¹. "}, "known_errors": ["Where 17 saddles from the same search were set against experiments, mostly for small molecules on silicon and metals, r²SCAN+rVV10's energy from the gas was off by 0.38 eV on average (70% of their mean size), and too low in 16. Against seven measured activation energies of eliminations from silanes, halodisilanes and germanes in the gas, r²SCAN+rVV10 with zero-point terms was off by 0.18 eV on average (8%), and missed our mark on the changes between like reactions (0.28 eV off, or about 100% of their mean size). On those molecules ωB97M-V (7%) and CCSD(T) (5%) met our marks. The highest step of one atom's removal didn't predict the measured activation energies of eight whole etches of Si and SiO₂, and missed our mark. Three of those, all by halogens or their atoms, had a stage for which no path to a stable product was found, and the other five were off by 0.8 eV on average (about 80%). These checks, and any counts of repeated searches, are from calculations in our DFT code, another code. The quickest 26 of 28 steps that were searched afresh in both codes had the same sort of outcome, though in one a search found only a part of the path. Their r²SCAN+rVV10 barriers and other energies differed by a mean 0.018 eV (under 2%), and by at most 0.05 eV but for two reaction energies (0.13 and 0.28 eV), whose searches probably found different products. The other 2 weren't compared.", "In a random 44 steps with a whole barrier, a harder search from another seed moved that by a mean 0.04 eV (3%), and lowered no highest saddle by over 0.05 eV, but in two it found only a barrier 0.3 or 0.5 eV (5 or 48%) higher. Of eight with a partial or stray path, it lowered one by 1.05 eV (75% of those barriers' mean). Of 11 with no barrier, it gave a saddle in one. ", "Energies are electronic ones, extrapolated to no smearing, with no zero-point, thermal or entropy terms and no spin–orbit coupling. They hold for this slab and coverage, and the slab's size wasn't varied for this case.", "A surface that earlier steps prepared may not be in its lowest form. ", "An earlier step can leave the site far uphill, by up to 4 eV on diamond and SiC and about 1 eV on H-ended (110) faces of Si and Ge. The next step can relieve that strain, which may then be half or more of its reaction energy."], "reacting_bonds": {"mechanism_searched": "The reacting Si atom gains OH, and the Si atom from which it parts gains H.", "site_and_mechanism": "directly", "bonds_to_form": ["Si49–O87", "Si56–H88"], "bonds_to_break": ["O87–H88", "Si49–Si56"]}, "outcome": "One saddle was found on the path.", "values": [{"quantity": "barrier", "definition": "The energy of the saddle less that of the path's start.", "eV": {"r²SCAN+rVV10": 1.57, "CCSD(T) on a cluster": 1.82, "HSE06-D3(BJ)": 1.67, "rev-vdW-DF2": 1.54, "RPBE": 1.87, "ωB97M-V on a cluster": 1.77}, "agreement": "The slab's 3 methods with dispersion span 0.13 eV, or 8% of r²SCAN+rVV10's value.", "zero_point_term_to_add_eV": {"r²SCAN+rVV10": -0.11}}, {"quantity": "saddle's energy from the gas", "definition": "The energy of the saddle less that of the reactants apart. It's negative where the saddle lies below the gas's level.", "eV": {"r²SCAN+rVV10": 1.04, "CCSD(T) on a cluster": 1.43, "HSE06-D3(BJ)": 1.25, "rev-vdW-DF2": 1.08, "RPBE": 1.83, "ωB97M-V on a cluster": 1.3}, "agreement": "The slab's 3 methods with dispersion agree on the sign, and span 0.21 eV, or 20% of r²SCAN+rVV10's value. RPBE, without dispersion, has the same sign as r²SCAN+rVV10.", "zero_point_term_to_add_eV": {"r²SCAN+rVV10": -0.02}}, {"quantity": "reverse barrier", "definition": "The energy of the saddle less that of the path's end.", "eV": {"r²SCAN+rVV10": 1.95, "CCSD(T) on a cluster": 2.29, "HSE06-D3(BJ)": 1.94, "rev-vdW-DF2": 1.78, "RPBE": 1.66, "ωB97M-V on a cluster": 2.22}, "agreement": "The slab's 3 methods with dispersion span 0.17 eV, or 9% of r²SCAN+rVV10's value.", "zero_point_term_to_add_eV": {"r²SCAN+rVV10": -0.07}}, {"quantity": "adsorption energy", "definition": "The energy of the path's start less that of the reactants apart. It's negative where the gas binds, before it reacts. Only places near the reacting sites were searched.", "eV": {"r²SCAN+rVV10": -0.53, "CCSD(T) on a cluster": -0.39, "HSE06-D3(BJ)": -0.42, "rev-vdW-DF2": -0.46, "RPBE": -0.04, "ωB97M-V on a cluster": -0.47}, "agreement": "The slab's 3 methods with dispersion agree on the sign, and span 0.11 eV, or 21% of r²SCAN+rVV10's value. RPBE, without dispersion, has the same sign as r²SCAN+rVV10.", "zero_point_term_to_add_eV": {"r²SCAN+rVV10": 0.09}}, {"quantity": "reaction energy", "definition": "The energy of the path's end less that of the reactants apart. It's negative where the step releases energy. The product is the minimum in which this path ends, and may not be the lowest.", "eV": {"r²SCAN+rVV10": -0.91, "CCSD(T) on a cluster": -0.86, "HSE06-D3(BJ)": -0.7, "rev-vdW-DF2": -0.7, "RPBE": 0.17, "ωB97M-V on a cluster": -0.92}, "agreement": "The slab's 3 methods with dispersion agree on the sign, and span 0.21 eV, or 23% of r²SCAN+rVV10's value. RPBE, without dispersion, has the opposite sign to r²SCAN+rVV10.", "zero_point_term_to_add_eV": {"r²SCAN+rVV10": 0.05}}, {"quantity": "reaction energy to the lowest product found", "definition": "The same equation's energy, to the lowest product of a separate search over sites and conformers, which a learned potential proposed and DFT relaxed. No path to that product was calculated. This case's series take this value. Its route or site: directly. In it Si49 is bonded to F85, F73, O87 and Si46; Si56 is bonded to H88, F80, Si38 and Si53; O87 is bonded to H89 and Si49; H88 is bonded to Si56.", "eV": {"r²SCAN+rVV10": -0.99, "HSE06-D3(BJ)": -0.79, "rev-vdW-DF2": -0.74, "RPBE": 0.03}, "agreement": "The slab's 3 methods with dispersion agree on the sign, and span 0.25 eV, or 25% of r²SCAN+rVV10's value."}], "rate_constants": {"about": "log₁₀ of rates in s⁻¹ over one saddle at one site, by harmonic transition-state theory. Each takes its method's energies, and r²SCAN+rVV10's quantum vibrations of the atoms that the zero-point terms cover, with those under 50 cm⁻¹ raised to that. The spread is that of the methods with dispersion. It isn't the whole error, since tunnelling, other paths, anharmonic motion and the other atoms' entropy are left out. None is given where a barrier is too low for the theory, or from a molecule that the method binds by under 3kT. They haven't been checked against measurements, and aren't rates of growth or etching.", "tables": [{"of": "From the gas over the saddle. It's for a free site and an ideal gas at 1 Torr, and holds while adsorbed molecules mostly desorb again. None is given where they would mostly fill the site.", "rates": [{"celsius": 25, "log10_per_second": {"r²SCAN+rVV10": -15.0, "CCSD(T) on a cluster": -21.6, "HSE06-D3(BJ)": -18.6, "rev-vdW-DF2": -15.7, "RPBE": -28.3, "ωB97M-V on a cluster": -19.4}, "spread_in_decades": 6.6}, {"celsius": 250, "log10_per_second": {"r²SCAN+rVV10": -7.8, "CCSD(T) on a cluster": -11.6, "HSE06-D3(BJ)": -9.8, "rev-vdW-DF2": -8.2, "RPBE": -15.4, "ωB97M-V on a cluster": -10.3}, "spread_in_decades": 3.8}, {"celsius": 600, "log10_per_second": {"r²SCAN+rVV10": -3.9, "CCSD(T) on a cluster": -6.1, "HSE06-D3(BJ)": -5.1, "rev-vdW-DF2": -4.1, "RPBE": -8.4, "ωB97M-V on a cluster": -5.4}, "spread_in_decades": 2.2}]}, {"of": "From the path's start over the saddle. The molecule can desorb instead, so this doesn't rank gases by how readily they react.", "rates": [{"celsius": 25, "log10_per_second": {"r²SCAN+rVV10": -12.8, "CCSD(T) on a cluster": -17.0, "HSE06-D3(BJ)": -14.4, "rev-vdW-DF2": -12.2, "RPBE": null, "ωB97M-V on a cluster": -16.2}, "spread_in_decades": 4.8}, {"celsius": 250, "log10_per_second": {"r²SCAN+rVV10": -2.3, "CCSD(T) on a cluster": -4.7, "HSE06-D3(BJ)": -3.3, "rev-vdW-DF2": -2.0, "RPBE": null, "ωB97M-V on a cluster": -4.2}, "spread_in_decades": 2.7}, {"celsius": 600, "log10_per_second": {"r²SCAN+rVV10": 3.2, "CCSD(T) on a cluster": 1.8, "HSE06-D3(BJ)": 2.7, "rev-vdW-DF2": 3.4, "RPBE": null, "ωB97M-V on a cluster": 2.1}, "spread_in_decades": 1.6}]}, {"of": "Backwards from the path's end over the saddle.", "rates": [{"celsius": 25, "log10_per_second": {"r²SCAN+rVV10": -19.0, "CCSD(T) on a cluster": -24.7, "HSE06-D3(BJ)": -18.9, "rev-vdW-DF2": -16.1, "RPBE": -14.0, "ωB97M-V on a cluster": -23.5}, "spread_in_decades": 8.6}, {"celsius": 250, "log10_per_second": {"r²SCAN+rVV10": -5.2, "CCSD(T) on a cluster": -8.4, "HSE06-D3(BJ)": -5.1, "rev-vdW-DF2": -3.5, "RPBE": -2.3, "ωB97M-V on a cluster": -7.7}, "spread_in_decades": 4.9}, {"celsius": 600, "log10_per_second": {"r²SCAN+rVV10": 2.2, "CCSD(T) on a cluster": 0.2, "HSE06-D3(BJ)": 2.3, "rev-vdW-DF2": 3.2, "RPBE": 3.9, "ωB97M-V on a cluster": 0.7}, "spread_in_decades": 3.0}]}]}, "states": {"about": "All of these are r²SCAN+rVV10's, unless a key names another method. An atom's number is its place in the cell, and a bonded neighbour is any atom within about 1.3 times the sum of the covalent radii, which at a saddle can be a mere contact. Energies count from the surface before the step, with any arriving gas far away. An imaginary wavenumber is from DFT's curvature along a direction that the optimiser's model gave, so its size is roughly a lower limit. Stiff vibrations are the harmonic ones above 1300 cm⁻¹, of the atoms around the reacting bonds alone. A slab's gap and edges are those of the whole thin slab at its k-points, surface states and underside included, so they aren't the material's own. Those points omit Γ, so they can overstate even the slab's gap, and serve only to compare states. Where a molecule has no bound empty level, its LUMO is a state of its box. The dipole is the whole cell's, and is positive where its positive end is on top. Bader's charges are left out where their basins were doubtful, and on a slab with covalent bonds between like atoms, where their signs can mislead. Hirshfeld's are on another scale, and are usually several times smaller. ", "in_order": [{"state": "the surface before the step", "is": "a minimum", "lengths_Å": {"Si49–Si56": 2.36}, "bonded_neighbours_Å": {"Si49": "F73 1.59, F85 1.60, Si46 2.34, Si56 2.36", "Si56": "F80 1.60, Si53 2.36, Si49 2.36, Si38 2.36"}, "hirshfeld_charges_e": {"Si49": 0.32, "Si56": 0.19}, "gap_eV": {"r²SCAN+rVV10": 2.02, "HSE06-D3(BJ)": 2.45}, "band_edges_from_the_vacuum_eV": {"r²SCAN+rVV10": {"highest_filled": -7.08, "lowest_empty": -5.07}, "HSE06-D3(BJ)": {"highest_filled": -7.45, "lowest_empty": -4.99}}, "dipole_e_Å": -1.25}, {"state": "the arriving gas", "is": "a molecule of H₂O", "lengths_Å": {"O87–H88": 0.96}, "stiff_vibrations_per_cm": [1629, 3778, 3882], "bonded_neighbours_Å": {"O87": "H88 0.96, H89 0.96", "H88": "O87 0.96"}, "hirshfeld_charges_e": {"O87": -0.31, "H88": 0.15}, "homo_lumo_gap_eV": {"r²SCAN+rVV10": 7.19, "HSE06-D3(BJ)": 7.95}}, {"state": "the path's start", "is": "a minimum", "energy_eV": -0.53, "lengths_Å": {"Si49–O87": 2.37, "Si56–H88": 2.88, "O87–H88": 0.97, "Si49–Si56": 2.35}, "stiff_vibrations_per_cm": [1613, 3715, 3814], "bonded_neighbours_Å": {"Si49": "F85 1.60, F73 1.60, Si56 2.35, Si46 2.39", "Si56": "F80 1.62, Si38 2.35, Si53 2.35, Si49 2.35", "O87": "H88 0.97, H89 0.97", "H88": "O87 0.97"}, "hirshfeld_charges_e": {"Si49": 0.31, "Si56": 0.17, "O87": -0.21, "H88": 0.17}, "gap_eV": {"r²SCAN+rVV10": 2.01, "HSE06-D3(BJ)": 2.45}, "dipole_e_Å": -0.83}, {"state": "the saddle", "is": "a saddle", "energy_eV": 1.04, "lengths_Å": {"Si49–O87": 1.75, "Si56–H88": 1.92, "O87–H88": 1.1, "Si49–Si56": 3.26}, "angles_deg": {"H88–O87–Si49": 93, "Si56–Si49–O87": 65, "O87–H88–Si56": 163, "Si49–Si56–H88": 38}, "imaginary_wavenumber_per_cm": 604, "stiff_vibrations_per_cm": [1765, 3452], "bonded_neighbours_Å": {"Si49": "F85 1.58, F73 1.61, O87 1.75, Si46 2.40", "Si56": "F80 1.63, Si38 2.34, Si53 2.34", "O87": "H89 0.99, H88 1.10, Si49 1.75", "H88": "O87 1.10"}, "hirshfeld_charges_e": {"Si49": 0.43, "Si56": 0.11, "O87": -0.14, "H88": 0.07}, "gap_eV": {"r²SCAN+rVV10": 1.48, "HSE06-D3(BJ)": 1.89}, "dipole_e_Å": -0.98}, {"state": "the path's end", "is": "a minimum", "energy_eV": -0.91, "lengths_Å": {"Si49–O87": 1.61, "Si56–H88": 1.46, "O87–H88": 2.43, "Si49–Si56": 3.83}, "stiff_vibrations_per_cm": [2309, 3683], "bonded_neighbours_Å": {"Si49": "F85 1.59, F73 1.60, O87 1.61, Si46 2.37", "Si56": "H88 1.46, F80 1.62, Si53 2.36, Si38 2.37", "O87": "H89 0.97, Si49 1.61", "H88": "Si56 1.46"}, "hirshfeld_charges_e": {"Si49": 0.44, "Si56": 0.24, "O87": -0.26, "H88": -0.06}, "gap_eV": {"r²SCAN+rVV10": 2.03, "HSE06-D3(BJ)": 2.47}, "dipole_e_Å": -1.05}]}, "structures": {"about": "Positions in Å of the reacting groups and the atoms that hold them, with the vacuum along +z. The minima and saddles are r²SCAN+rVV10's. The slab is periodic in its plane, so two bonded atoms may be printed a cell apart.", "the path's start": "Si38 3.89 6.77 12.94; Si46 5.71 2.71 12.97; Si49 5.38 3.65 15.15; Si53 1.93 4.10 14.86; Si56 3.87 5.43 14.87; F73 4.57 2.42 15.76; F80 3.83 6.46 16.12; F85 6.85 3.47 15.77; O87 4.97 4.28 17.40; H88 4.77 5.21 17.60; H89 4.22 3.77 17.73", "the saddle": "Si38 3.87 6.74 12.95; Si46 5.74 2.65 13.07; Si49 5.72 2.99 15.44; Si53 1.84 4.19 14.78; Si56 3.75 5.54 14.95; F73 5.77 1.40 15.73; F80 3.47 6.76 15.98; F85 7.04 3.44 16.18; O87 4.53 3.24 16.69; H88 4.14 4.15 16.22; H89 3.84 2.54 16.76", "the path's end": "Si38 3.84 6.82 12.99; Si46 5.78 2.57 13.08; Si49 5.77 2.87 15.43; Si53 1.86 4.13 14.88; Si56 3.42 5.88 15.12; F73 5.82 1.34 15.92; F80 2.48 7.03 15.76; F85 7.03 3.44 16.21; O87 4.41 3.43 16.10; H88 4.55 5.85 16.05; H89 3.83 2.76 16.51"}, "run_times": ["search for the lowest product with the learned potential PET-MAD and D3(BJ), 2 runs (86 to 89 atoms): 200 to 288 s each on 16 vCPUs (AMD EPYC).", "relaxations with the learned potential PET-MAD and D3(BJ) (86 atoms): 200 s on 8 vCPUs (AMD EPYC).", "search for the step's paths with the learned potential PET-MAD and D3(BJ) (89 atoms): 3,951 s on 16 vCPUs (AMD EPYC).", "starts for a second search with the learned potential PET-MAD and D3(BJ) (89 atoms): 261 s on 8 vCPUs (AMD EPYC).", "searches for saddles and their ends with a learned potential, and not DFT (89 atoms): 140 s on one shared H100.", "single points on a second search's paths with the learned potential PET-MAD and D3(BJ) (89 atoms): 42 s on 4 vCPUs (AMD EPYC).", "first guesses at the step's saddles with the learned potential PET-MAD and D3(BJ) (89 atoms): 181 s on 16 vCPUs (Intel Xeon).", "relaxations with a learned potential, and not DFT (89 atoms): 31 s on one shared H100.", "checks of the proposed structures with the learned potential PET-MAD and D3(BJ) (89 atoms): 21 s on 8 vCPUs (AMD EPYC).", "single points of a molecule or a capped cluster in HSE06-D3(BJ), ωB97M-V, r²SCAN+rVV10, in a triple-zeta basis, in PySCF, 5 runs (3 to 20 atoms): 12 to 552 s each on 8 vCPUs (AMD EPYC).", "CCSD(T) of a molecule or a capped cluster in a triple-zeta basis, with MP2 in a quadruple-zeta one, in PySCF, 4 runs (17 to 20 atoms): 418 to 1,304 s each on 16 vCPUs (AMD EPYC, Intel Xeon).", "CCSD(T) of a molecule or a capped cluster in a triple-zeta basis, with MP2 in a quadruple-zeta one, in PySCF (3 atoms): 6 s on 8 vCPUs (AMD EPYC)."]}